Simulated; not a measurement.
{"formula": "LiTaO3", "space_group": "Pnma", "property": "refractive index and optical absorption", "method": {"name": "r²SCAN by independent particles, moved to HSE06's gap, without excitons, local fields, phonons or spin–orbit coupling", "program": "dft", "known_error": "In our tests on 54 crystals with direct gaps over 1.2 eV, it missed the refractive index measured below the gap by 3% on average, while Abbe numbers were about a quarter too high, and absorption near the edge was often only half the measured."}, "notes": ["The onsets share the error of HSE06's gap. In our tests on 35 oxides of early transition metals to which it gave over 4 eV, HSE06's gap was always wider than the measured one, mostly an edge of absorption, by 1.0 eV on average.", "The remaining notes are on the crystal's structure and ground state.", "In a wide-gap oxide of Ti, V, Nb, Ta, Mo or W, the gap in r²SCAN is typically 0 to 15% below the measured edge of absorption, by our tests."], "structure": {"cell": {"a": 5.076, "b": 8.498, "c": 4.701}, "sites": [["Li", "4a", 0, 0, 0], ["Ta", "4c", 0.0565, 0.25, 0.4431], ["O", "4c", 0.3918, 0.25, 0.6924], ["O", "8d", 0.2022, 0.6023, 0.7068]], "relaxed_in": "r²SCAN", "starting_structure": "a calculated one from the Materials Project"}, "values": {"refractive_index_at_long_wavelengths": 2.09, "electronic_permittivity": 4.36, "refractive_index_at_589_nm": 2.13, "refractive_index_at_589_nm_by_polarisation": {"along a": 2.26, "along b": 1.98, "along c": 2.15}, "birefringence_at_long_wavelengths": 0.263, "birefringence_at_589_nm": 0.287, "abbe_number": 34, "onset_of_direct_absorption_at_1_per_μm_eV": 4.93, "onset_above_band_gap_eV": 0.66, "onset_of_direct_absorption_at_10_per_μm_eV": 5.49, "direct_absorption_at_589_nm_per_μm": 0, "efficiency_of_an_ideal_solar_cell_0.5_μm_thick_by_direct_absorption_percent": 0.0}, "measured": ["Measured on LiTaO3 (R3c): electronic permittivity 4.75 (single crystal, at 500 nm, along c, square of index near 500 nm, not long-wavelength limit).", "Measured on LiTaO3 (R3c): electronic permittivity 4.497 (single crystal, in the basal plane, 300 K, polarized infrared reflectivity).", "Measured on LiTaO3 (R3c): electronic permittivity 4.527 (single crystal, along c, 300 K, polarized infrared reflectivity).", "Measured on LiTaO3 (trigonal, R3c): refractive index 2.176 (at 633 nm).", "Measured on LiTaO3 (R3c): refractive index 2.18 (single crystal, in the basal plane, ordinary index).", "Measured on LiTaO3 (R3c): refractive index 2.1341 (single crystal, at 1200 nm, along c).", "Measured on LiTaO3 (R3c): refractive index 2.1878 (single crystal, at 600 nm, along c, 298 K).", "Measured on LiTaO3 (R3c): refractive index 2.18 (at 633 nm, zero field).", "Measured on LiTaO3 (R3c): refractive index 2.175 (at 550 nm, in the basal plane, 300 K).", "Measured on LiTaO3 (R3c): refractive index 2.134 (single crystal, at 1200 nm, along c).", "Measured on LiTaO3 (R3c): size of the birefringence 0.002 (at 632.8 nm).", "Measured on LiTaO3 (R3c): size of the birefringence 0.006 (single crystal, at 589 nm)."], "ground_state": {"method": "r²SCAN", "program": "dft", "energy_above_hull_meV_per_atom": 111, "magnetic_order": "none"}, "notes_on_the_results": {"notes": ["Every transition is moved up by 1.09 eV, which makes the least direct gap 4.27 eV, as in HSE06. That is also its band gap.", "The transition across r²SCAN's least direct gap, at Γ, is weak: its Kane energy 2|p|²/m is 0.05 eV, as a mean over polarisations (0.15 along a, 0.00 along b and 0.00 along c). The first transition at that point whose mean Kane energy is 1 eV or more lies 1.30 eV higher.", "Direct absorption that is under 1 per μm, but can still matter in a thick piece, begins at the least direct gap of 4.27 eV.", "Some polarisation reaches 1 per μm at 4.84 eV, and at 5.49 eV all of them do, a spread of 0.65 eV. By axis, it is first reached at 4.84 eV along a, 5.31 eV along b and 5.49 eV along c.", "Up to 11 eV, the mean ε₂, smoothed, has peaks of 7.4 at 7.5 eV and 5.4 at 10.2 eV.", "The remaining notes are on the crystal's structure and ground state.", "The crystal lies 111 meV per atom above another structure of this formula, a measured one (COD 2101846) in space group R3c."]}, "run_times": {"this_property": ["HSE06 single point (20 atoms, 32 k-points): 22 s on 16 vCPUs (Intel Xeon).", "r²SCAN single point with independent-particle optics, 2 runs (20 atoms, 90 k-points): 16 s (1 k-point for the optics, 49 empty bands) and 6.0 min (70 empty bands) on 4 vCPUs (AMD EPYC).", "Together these used 31 vCPU-minutes."]}}